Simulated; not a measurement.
{"formula": "MnCu3Au4", "space_group": "Pmma", "property": "orbital make-up of the electronic states", "method": {"name": "r²SCAN, with Löwdin's projections of the states", "program": "our DFT code", "known_error": "In our tests on 61 crystals, our DFT code and VASP agreed within 0.05 eV on a centre and 1 point on a share nine times in ten, but another choice of orbitals often changes a share by 10 to 60% of itself, and typically moves a centre by 0.1 eV, or by 0.3 for an early metal's d and 0.7 for a metal's p."}, "notes": ["Our DFT code projects the states on free atoms' orbitals, made orthogonal by Löwdin's method, and our own script averages over energy, so counts and shares are approximate.", "A shell's centre is the mean energy of the middle 80% of its filled states, over all its element's atoms, and its marks are the means around their 10% and 90% points. Its count includes its share of the bonds, so a formally empty shell has one too.", "Energies are from the Fermi level, and states are counted down to −12 eV. A shell may have gaps between its marks, so its centre is a mean and needn't be a level. Weight in a distant band can pull a mark far out, and the centre too.", "Densities of states are of both spins, and are converged to about 5%, except beside narrow peaks and in dips. Those at the Fermi level are averaged over about 0.1 eV, so beside a steep edge they take in its tail.", "These states are calculated without spin–orbit coupling, which would split Au 5d.", "The remaining notes are on the crystal's structure and ground state.", "r²SCAN can give a metal moments that are too large, or that the real one lacks, and can choose the wrong order."], "caution": "Some of these results are doubtful; see the notes after them.", "structure": {"cell": {"a": 9.019, "b": 5.757, "c": 4.62}, "sites": [["Mn", "2a", 0, 0, 0], ["Cu", "2b", 0, 0.5, 0], ["Cu", "2e", 0.25, 0, 0.3884], ["Cu", "2f", 0.25, 0.5, 0.3865], ["Au", "4h", 0, 0.254, 0.5], ["Au", "4k", 0.25, 0.2539, 0.8952]], "relaxed_in": "r²SCAN", "starting_structure": "a calculated one from the Alexandria database"}, "values": {"filled_shells": {"Mn 3d": {"electrons_per_atom": 5.5, "centre_eV": -3.39, "lower_mark_eV": -5.7, "upper_mark_eV": -1.7}, "Cu 3d": {"electrons_per_atom": 9.8, "centre_eV": -2.51, "lower_mark_eV": -4.4, "upper_mark_eV": -1.8}, "Au 5d": {"electrons_per_atom": 9.7, "centre_eV": -4.93, "lower_mark_eV": -6.5, "upper_mark_eV": -2.5}}, "states_at_the_fermi_level_per_eV_per_atom": 0.28, "mean_states_per_eV_per_atom_in_ranges_from_the_fermi_level": {"−1.5 to 0 eV": 0.35, "−0.3 to 0 eV": 0.32, "0 to 0.3 eV": 0.27, "0 to 1.5 eV": 0.33}, "shares_at_the_fermi_level_percent": {"Mn 3d": 13, "Cu 3d": 12, "Au 5d": 12, "the rest": 63}, "states_at_the_fermi_level_per_eV_per_atom_of_its_element": {"Mn 3d": 0.29, "Cu 3d": 0.092, "Au 5d": 0.066}}, "ground_state": {"method": "r²SCAN", "program": "our DFT code", "energy_above_hull_meV_per_atom": 20, "magnetic_order": "ferromagnetic", "kind_of_order_is_decided_in_this_method": false}, "notes_on_the_results": {"notes": ["Within 1.5 eV of the Fermi level the density of states, per eV and atom and averaged over about 0.1 eV, is highest (0.47) at the lower end of that range. Within 1.5 eV of the Fermi level it is lowest (0.27) at +0.30 eV.", "The rest of the states lies in shells that aren't named, such as most elements' outer s, or in no orbital, as between the atoms. At the Fermi level it is so large that the named shells are a poor description. Most metals' empty p shells aren't projected on, so their neighbours' counts and shares take in part of that weight.", "The remaining notes are on the crystal's structure and ground state.", "The magnetic order is undecided, since the lowest states are too close to rank with confidence."]}, "run_times": {"this_property": ["Our DFT code, r²SCAN single point with density of states (16 atoms, 192 k-points, 1,344-point k-mesh for the density of states, spin-polarised): 1.8 min on 16 vCPUs (AMD EPYC)."]}}